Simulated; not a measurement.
{"formula": "KEuAg2Te4", "space_group": "P4mm", "property": "magnetic ground state among collinear orders", "method": {"name": "r²SCAN+rVV10", "program": "dft", "known_error": "On compounds whose moments are Eu's in our tests, it told rightly whether a magnet has a net moment or is an antiferromagnet in 40 of 65, gave a net moment to 25 of the 51 antiferromagnets, and gave moments to all 6 that have no magnetic order. Its competing phases and elements may have used any of our builds. Put on one zero, their energies agreed within 0.13 meV per atom in nine of ten, but about one magnetic run in fifty ended in another state."}, "notes": ["The moments are spins alone, and a site's is that within a sphere whose radius is about 0.4 of its atom's shortest bond.", "A label such as Te1 counts that element's sites, in the structure's order.", "The values with spin–orbit coupling rest on a further run, with no atom moved and the spins started along c. All the others leave it out.", "The polarisation is averaged over about 0.1 eV.", "Eu's filled 4f levels lie too high, and can add states of one spin at the Fermi level, so the polarisation may be far too large.", "r²SCAN puts Eu's filled 4f levels too high, which narrows the gap of a compound of divalent Eu or closes it, and its volume can be 5% too small."], "caution": "Some of these results are doubtful; see the notes after them.", "structure": {"cell": {"a": 4.458, "c": 11.588}, "sites": [["K", "1a", 0, 0, 0], ["Ag", "2c", 0.5, 0, 0.2739], ["Eu", "1b", 0.5, 0.5, 0.53], ["Te", "1a", 0, 0, 0.4416], ["Te", "1b", 0.5, 0.5, 0.1244], ["Te", "2c", 0.5, 0, 0.7484]], "relaxed_in": "r²SCAN+rVV10", "starting_structure": "a calculated one, made by putting other elements into a structure from the Materials Project or the Crystallography Open Database and relaxing it with the learned potential PET-OMat"}, "values": {"magnetic_order": "ferromagnetic", "kind_of_order_is_decided_in_this_method": false, "net_moment_μB_per_formula_unit": 6.84, "magnetisation_T": 0.35, "site_moments_μB": {"Eu": 6.82, "Te1": -0.04}, "spin_polarisation_at_fermi_level_percent": 82, "with_spin_orbit": {"sizes_of_spin_moments_μB": {"Eu": 6.76}, "net_spin_moment_μB_per_formula_unit": 6.69}, "without_it_on_the_same_k_points": {"sizes_of_spin_moments_μB": {"Eu": 6.81}, "net_spin_moment_μB_per_formula_unit": 6.73}, "list_of_orders": [{"order": "parallel spins", "energy_meV_per_magnetic_atom": 0}, {"order": "spins opposed in none of the Eu–Eu pairs at 4.46 Å, none at 6.31 Å and all at 11.59 Å", "energy_meV_per_magnetic_atom": 0.1}, {"order": "spins opposed in half of the Eu–Eu pairs at 4.46 Å, all at 6.31 Å and all at 11.59 Å", "energy_meV_per_magnetic_atom": 4.0}, {"order": "spins opposed in half of the Eu–Eu pairs at 4.46 Å, all at 6.31 Å and none at 11.59 Å", "energy_meV_per_magnetic_atom": 4.1}]}, "ground_state": {"method": "r²SCAN+rVV10", "program": "dft", "energy_above_hull_meV_per_atom": 0}, "notes_on_the_results": {"notes": ["By their coarse meshes of k-points, the list's energies can be several meV off.", "The magnetic order is undecided, since the lowest states are too close to rank with confidence. One of them has opposed spins and no net moment, and the values are for another. The pairs that Te bridges at over 140° are Eu–Te–Eu at 6.31 Å (144°).", "This is the lowest state found from 11 collinear starts. The list's distances and energies, per Eu, are from rougher runs with fewer k-points, on the structure relaxed from parallel spins. With the full k-points, and relaxed only where that promised a gain, the best other state lies 0.1 meV per Eu higher. The list leaves out further states, from +9.7 up.", "r²SCAN+rVV10 can choose the wrong magnetic order in a metal."]}}